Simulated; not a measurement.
{"formula": "K3NaAg2Sb2", "space_group": "Pm", "property": "spin–orbit splittings at the band edges", "method": {"name": "r²SCAN with spin–orbit coupling", "program": "dft", "known_error": "In our tests on 11 semiconductors with no atom heavier than tellurium, r²SCAN's split-off energies were typically 5% under the measured ones (in Carrier and Wei, arXiv:cond-mat/0403409), while its gaps are usually too narrow, and its spin splittings have had only one test against measurement (Sakano et al., arXiv:1205.3005)."}, "notes": ["The bands, and so the gap, were made self-consistent with spin–orbit coupling, with no atom moved.", "Coordinates of k are in the reciprocal axes of the conventional cell.", "The remaining notes are on the crystal's structure and ground state.", "The gap in r²SCAN+rVV10 is typically 20 to 30% too narrow, by our tests."], "values": {"r²SCAN_gap_without_the_coupling_eV": 1.26, "r²SCAN_gap_with_the_coupling_eV": 1.24, "valence_top_at": "zone-boundary point k = (0.5, 0, −0.5)", "conduction_bottom_at": "Γ", "valence_spin_splitting_meV": 0, "valence_spin_splitting_coefficient_α_eV_Å": "under 0.05", "conduction_spin_splitting_meV": 0, "conduction_spin_splitting_coefficient_α_eV_Å": 0.17}, "structure": {"cell": {"a": 6.313, "b": 6.03, "c": 6.78, "beta": 102.11}, "sites": [["K", "1a", 0, 0, 0], ["K", "1a", 0.3673, 0, 0.6694], ["K", "1b", 0.0905, 0.5, 0.358], ["Na", "1b", 0.7301, 0.5, 0.6848], ["Ag", "2c", 0.5457, 0.248, 0.189], ["Sb", "1a", 0.8155, 0, 0.4635], ["Sb", "1b", 0.2978, 0.5, 0.9027]], "relaxed_in": "r²SCAN+rVV10", "starting_structure": "a calculated one from the Open Quantum Materials Database"}, "ground_state": {"method": "r²SCAN+rVV10", "program": "dft", "energy_above_hull_meV_per_atom": 15, "magnetic_order": "none"}, "notes_on_the_results": {"notes": ["Without the coupling, neither edge is a threefold level that lies clear of the other bands, so no split-off energy is given.", "Spins at the valence edge: the band's two branches lie within 1 meV of each other. Near the zone-boundary point k = (0.5, 0, −0.5) they have no splitting that is linear in k, or one with a coefficient under 0.05 eV Å. The fit gives about 0.047, which is too small to be resolved here.", "Spins at the conduction edge: the band's two branches lie within 1 meV of each other. Near Γ they part by 2αk, with a linear coefficient α of 0.17 eV Å along [0 1 0], 0.11 roughly along [2 0 1], and next to nothing at right angles to both. The spins circle round the point at right angles to k, in Rashba's pattern. Their component along any one axis makes up at most 69% of their squared length, with each direction of k weighted by its splitting squared. Rashba's pattern makes up 96% of the spins' squared length, with the same weights."]}, "run_times": {"this_property": ["r²SCAN single point, 2 runs (8 atoms): 15 s (36 k-points) and 36 s (150 k-points) on 4 vCPUs (Intel Xeon).", "r²SCAN single point with band energies, 2 runs (8 atoms, 36 k-points): 19 s (bands at 10 k-points) and 50 s (bands at 100 k-points) on 4 vCPUs (Intel Xeon).", "r²SCAN+SOC single point with band energies (8 atoms, 36 k-points, with a search for the band edges over many further k-points): 57 s on 16 vCPUs (Intel Xeon).", "Together these used 23 vCPU-minutes."]}}